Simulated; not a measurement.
{"step": "Si• + HF → Si–F + H", "site": "a dangling bond on Si, backed by two Si and one O", "place": "0.6 Å into the Si from interface 2, the lower (001) face of Si under HfSiO₄", "stack": "HfSiO₄ on Si(001)", "series": ["a molecule that passivates one dangling bond and frees an H atom (at H120, a dangling bond on Si, backed by two Si and one O) in a stack of HfSiO₄ on Si(001), by the molecule", "the step X• + HF → X–F + H (X is the site's own atom), at the dangling bonds in a stack of HfSiO₄ on Si(001)"], "model": "The clean cell has 234 atoms and is 10.9 × 10.9 Å in the plane. It repeats 17 Å of Si and 16 Å of amorphous HfSiO₄, with no vacuum. The cell is a periodic stack of 17 Å of Si(001), at its own r²SCAN lattice in the plane, and 16 Å of amorphous HfSiO₄, of about 5.5 g/cm³. The channel's two faces have 24 Si–O and 4 Si–H bonds, and 2 Si–Si between their own atoms. The film has just enough oxygen to close every shell. The learned potentials NEP89 and PET-MAD melted the film and cooled it over about 160 ps, with restraints that kept the faces' chosen bonds, the layers and a small dipole, and kept it from crystallising. It was chosen from several such quenches for a clean gap and a weak field in the channel, in r²SCAN. r²SCAN made and undid 24 defects in it, to let it settle, and relaxed its atoms and its period. A real interface has many local structures, and this is only one model.", "method": "Plane-wave PAW DFT in our DFT code, with waves that fade out about a cutoff of 510 eV and end at 561, the one k-point (¼, ¼, ¼) and 0.01 eV of Gaussian smearing. A model of springs sketched routes for this step, with its possible partners and the sides from which they meet. A learned potential followed those, and proposed 4 routes. The meta-GGA r²SCAN took a single point at each one's top, and relaxed the ends of the lowest 3, with all atoms free in a fixed lattice. It ran a climbing-image nudged elastic band of five inner images on 2 of them, and the one with about the lowest top is given, with a preference for the named bonds and for low ends. The screened hybrid HSE06 then relaxed that route's ends and band again. The values in the double range-separated hybrid HISS and the long-range corrected hybrid LC-ωPBE are single points on HSE06's structures. The values in r²SCAN+rVV10 and the GGA RPBE are single points on r²SCAN's structures. The periodic images of each stage's fitted dipole are removed by this study's own model of layered dielectrics. Every functional's start, top and end were solved with a search for lower electronic states. This is one step at one site of one model, and another mechanism can be lower. The energies have no vibrations, tunnelling or temperature.", "known_errors": "Against 10 measured activation energies of H₂'s reaction with dangling bonds and of the H's loss, with zero-point terms, HSE06 was 0.35 eV off on average (16% of their size). That missed our marks, but beat predicting no change between like cases. The others' mean misses were: HISS 0.36 eV (17%), r²SCAN 0.39 eV (18%). At the Si and Ge of a channel, its barriers counted from H₂ in the gas were on average 0.33 eV too low (21%), and its energies to free an H atom 0.48 eV too high (18%). Some of the measured barriers count from H₂ dissolved in the oxide, which could move that first error by 0.1 eV (6%) either way. Those are all in Si, SiGe, SiC or SiO₂, and no other material's, passivant's or step's energy was checked. In 162 cases drawn at random, a wider search from another seed found a top over 0.1 eV lower in r²SCAN for 11, by up to 1.05 eV (65% of its barrier). In 124 cases, VASP's r²SCAN barrier on the same structures differed by 0.01 eV on average (0.9%). A site alone was relaxed once from the clean stack's structure, with no search for lower forms. ", "notes": ["In HSE06 and r²SCAN the H that is given off ends bonded to Si13, and not as a free atom.", "In HSE06 the program warned that an end may lie above its minimum, which would make the barrier from it too low.", "In HSE06 the path passes a well of at least 0.48 eV, so it is more than one step, and only one of its tops was climbed.", "In HSE06 the path dips at least 0.28 eV under its start on that side of the top, so the barrier from that dip is higher.", "In r²SCAN+rVV10 and RPBE the top has an electron in the stack's own bands, or on atoms further from the site. Its energy then may depend on this thin cell, so no barrier or reaction energy uses it."], "conventions": "The reaction energy is the end's less the start's. Each is this route's own local minimum, with the reactants or the products side by side, and their lowest form can lie well under it. Atoms keep their numbers in the clean stack, but for added ones and the site's own H, which follow those, and z runs across the layers. Each near atom is given in one periodic image, so a bond may cross the cell's edge. An IAO charge is an atom's charge in our DFT code's intrinsic atomic orbitals.", "bonds_in_HSE06": {"broken": ["Si13–Si22", "F235–H236"], "formed": ["Si2–F235", "Si13–H236", "Hf145–O210"]}, "barrier_eV": {"HSE06": 1.18, "HISS": 1.38, "LC-ωPBE": 1.59, "r²SCAN": 1.18}, "reverse_barrier_eV": {"HSE06": 1.84, "HISS": 2.08, "LC-ωPBE": 2.22, "r²SCAN": 1.89}, "reaction_energy_eV": {"HSE06": -0.65, "HISS": -0.7, "LC-ωPBE": -0.63, "r²SCAN": -0.72, "r²SCAN+rVV10": -0.68, "RPBE": -0.54}, "eV over the neutral dangling bond alone and HF in the gas": {"start": {"HSE06": -0.13, "HISS": -0.17, "LC-ωPBE": -0.14, "r²SCAN": -0.34, "r²SCAN+rVV10": -0.51, "RPBE": 0.21}, "top": {"HSE06": 1.05, "HISS": 1.22, "LC-ωPBE": 1.45, "r²SCAN": 0.83}, "end": {"HSE06": -0.79, "HISS": -0.87, "LC-ωPBE": -0.77, "r²SCAN": -1.06, "r²SCAN+rVV10": -1.2, "RPBE": -0.34}}, "eV over the neutral passivated site alone and a free H atom": {"start": {"HSE06": -0.12, "HISS": 0.0, "LC-ωPBE": 0.05, "r²SCAN": -0.25, "r²SCAN+rVV10": -0.34, "RPBE": -0.21}, "top": {"HSE06": 1.06, "HISS": 1.38, "LC-ωPBE": 1.64, "r²SCAN": 0.93}, "end": {"HSE06": -0.78, "HISS": -0.7, "LC-ωPBE": -0.58, "r²SCAN": -0.97, "r²SCAN+rVV10": -1.02, "RPBE": -0.76}}, "reaction_energy_between_the_separated_parts_eV": {"HSE06": -0.01, "HISS": -0.16, "LC-ωPBE": -0.19, "r²SCAN": -0.09, "r²SCAN+rVV10": -0.17, "RPBE": 0.42}, "agreement_of_the_functionals": {"spread_of_the_barrier": "0.41 eV, or 35% of HSE06's barrier", "all_give_the_reaction_energy_one_sign": true}, "paths": {"HSE06": {"distance_along_it_angstrom": [0.0, 1.24, 2.22, 3.3, 4.49, 5.59, 6.93], "uncorrected_energy_eV": [0.0, 0.2, -0.28, 0.24, 0.66, 1.19, -0.65], "lengths_angstrom": {"Si2–F235": [3.21, 3.24, 3.35, 3.1, 2.72, 1.89, 1.6], "Si13–Si22": [2.37, 2.37, 2.37, 2.37, 2.37, 2.45, 2.7], "Si13–H236": [2.96, 2.95, 3.29, 2.88, 2.4, 2.29, 1.54], "Hf145–O210": [2.98, 2.98, 2.97, 2.92, 2.76, 2.75, 2.45], "F235–H236": [0.95, 0.93, 1.13, 0.93, 0.93, 1.06, 2.55]}}, "r²SCAN": {"distance_along_it_angstrom": [0.0, 1.44, 2.51, 3.41, 4.23, 5.35, 6.73], "uncorrected_energy_eV": [0.0, 0.1, 0.21, 0.35, 0.64, 1.18, -0.72], "lengths_angstrom": {"Si2–F235": [3.21, 3.31, 3.14, 3.11, 2.75, 1.95, 1.6], "Si13–Si22": [2.37, 2.37, 2.37, 2.38, 2.37, 2.43, 2.68], "Si13–H236": [2.97, 3.05, 3.21, 2.51, 2.37, 2.3, 1.54], "Hf145–O210": [2.99, 2.98, 2.96, 2.92, 2.76, 2.78, 2.45], "F235–H236": [0.96, 0.95, 0.94, 0.94, 0.94, 1.04, 2.55]}}}, "hydrogen's_vibrations_in_r²SCAN": {"moving_atoms_with_all_others_held": ["H236"], "harmonic_modes_per_cm": {"start": [722, 926, 3111], "top": [521, 705, 1392], "end": [524, 591, 1817]}, "note": "The top's unstable mode needs atoms that are held here, so it isn't among these, and the top's zero-point term keeps a mode too many.", "zero_point_energy_to_add_eV": {"barrier": {"H": -0.133, "D": -0.094}, "reverse_barrier": {"H": -0.019, "D": -0.014}, "reaction_energy": {"H": -0.113, "D": -0.08}}}, "rates": {"about": "Estimates as (kT/h) exp(−barrier/kT), with any zero-point term above, and with no entropy or tunnelling. They are for atoms that already lie as at that end, so the supply of a reactant isn't in them. A barrier under 0.15 eV has none, nor has a path with no top between its ends, or an end that is held or that lies over a dip. The isotope ratio is from the harmonic partition functions of the modes above. An error of 0.1 eV is a factor of 18 at 125 °C, and of 6 at 400 °C.", "forward at 125 °C": {"log10_per_second": {"r²SCAN": -0.3}, "rate_over_that_with_D_for_every_moving_H": 2.8}, "forward at 400 °C": {"log10_per_second": {"r²SCAN": 5.3}, "rate_over_that_with_D_for_every_moving_H": 1.7}, "reverse at 125 °C": {"log10_per_second": {"HSE06": -10.1, "HISS": -13.2, "LC-ωPBE": -14.9, "r²SCAN": -10.8}, "spread_in_decades": 4.8, "rate_over_that_with_D_for_every_moving_H": 1.2}, "reverse at 400 °C": {"log10_per_second": {"HSE06": -0.5, "HISS": -2.3, "LC-ωPBE": -3.3, "r²SCAN": -0.9}, "spread_in_decades": 2.8, "rate_over_that_with_D_for_every_moving_H": 1.1}}, "electrons_in_HSE06": {"gap of Si, eV": 1.13, "start": {"iao_charges": {"F235": -0.5, "H236": 0.45, "Si2": 0.53}, "hirshfeld_spins": {"Si2": 0.55}, "localised orbitals over the valence edge of Si": [{"eV": 0.04, "spin": "up", "filling": 1.0, "largest_shares": {"Si2": 0.4, "Si9": 0.08, "Si10": 0.07}}]}, "top": {"iao_charges": {"F235": -0.4, "H236": 0.34, "Si2": 0.92}, "hirshfeld_spins": {"H236": 0.09, "Si13": 0.08, "F235": 0.06, "Si22": 0.05}, "localised orbitals over the valence edge of Si": [{"eV": 1.13, "spin": "up", "filling": 1.0, "largest_shares": {"H236": 0.13, "Si22": 0.06, "Si13": 0.05, "Si5": 0.04}}]}, "end": {"iao_charges": {"F235": -0.54, "H236": -0.07, "Si2": 1.11}, "hirshfeld_spins": {"Si22": 0.28, "H236": 0.11, "Si13": 0.1, "Si5": 0.08}, "localised orbitals over the valence edge of Si": [{"eV": 0.82, "spin": "down", "filling": 0.0, "largest_shares": {"Si22": 0.24, "H236": 0.11, "Si13": 0.08, "Si5": 0.07}}]}}, "ends_in_HSE06": {"start": [{"atom": "F235", "bonds_angstrom": {"H236": 0.955}}, {"atom": "H236", "bonds_angstrom": {"F235": 0.955}}, {"atom": "Si2", "bonds_angstrom": {"O117": 1.652, "Si9": 2.319, "Si10": 2.328}, "bond_angles_degrees": [105.9, 106.3, 115.3]}], "end": [{"atom": "F235", "bonds_angstrom": {"Si2": 1.598}}, {"atom": "H236", "bonds_angstrom": {"Si13": 1.539}}, {"atom": "Si2", "bonds_angstrom": {"F235": 1.598, "O117": 1.627, "Si9": 2.308, "Si10": 2.314}, "bond_angles_degrees": [104.5, 107.1, 107.8, 108.1, 110.2, 118.3]}]}, "near_atoms_in_HSE06_angstrom": {"start": {"H236": [1.43, 0.72, -1.34], "F235": [0.54, 0.36, -1.32], "Si13": [2.0, -0.64, 1.22], "Si2": [-2.23, 1.0, 0.16], "Si5": [1.14, -2.52, -0.1], "Si21": [0.7, 0.82, 2.57], "Si10": [-0.64, 2.26, 1.3], "O123": [0.65, -2.59, -1.65], "O210": [-1.72, -1.05, -2.43], "O124": [2.91, 1.23, -1.29], "Si6": [3.64, 0.63, 0.1], "O148": [-0.8, 1.5, -3.35], "O117": [-3.32, 2.07, -0.46], "Si228": [-0.91, -0.15, -3.5], "Si9": [-3.45, -0.47, 1.47], "O125": [0.81, 3.52, -1.65], "O180": [0.27, -1.05, -4.05], "Si22": [3.37, -1.83, 2.74], "O130": [2.08, 1.94, -3.67], "Si199": [3.39, 1.5, -2.83], "Hf145": [0.21, -3.02, -3.56], "Hf230": [-2.96, -2.63, -2.44], "Hf225": [0.5, 3.19, -3.55], "O119": [-4.3, -2.07, -1.18], "Si20": [-1.96, 3.56, 2.8], "O213": [4.01, 0.18, -3.47], "Si3": [-4.24, 3.39, -0.1], "Si17": [-4.79, 0.98, 2.71]}, "top, those over 0.1 Å from the start": {"H236": [0.0, 0.0, 0.0], "F235": [-0.89, 0.2, -0.53], "Si13": [1.92, -0.56, 1.13], "Si2": [-2.16, 1.12, 0.52], "Si10": [-0.55, 2.42, 1.48], "O210": [-1.66, -1.21, -2.61], "O124": [2.98, 1.32, -1.29], "O117": [-3.13, 2.03, -0.41], "Si228": [-0.9, -0.21, -3.64], "O180": [0.33, -1.07, -4.14], "Si20": [-1.97, 3.65, 2.89], "Si3": [-4.15, 3.33, -0.09]}, "end, those over 0.1 Å from the start": {"H236": [0.87, 0.17, -0.06], "F235": [-1.52, 0.36, -0.94], "Si13": [1.82, -0.46, 0.97], "Si2": [-2.22, 1.08, 0.3], "Si10": [-0.6, 2.32, 1.4], "O210": [-1.53, -1.39, -2.79], "O124": [3.05, 1.38, -1.28], "O148": [-0.73, 1.37, -3.41], "O117": [-3.28, 2.11, -0.37], "Si228": [-0.81, -0.24, -3.72], "O180": [0.44, -1.07, -4.2], "Hf230": [-3.0, -2.73, -2.51], "O119": [-4.17, -1.98, -1.16]}}, "other_routes_in_r²SCAN": ["Its top lies 0.94 eV under the given one's, and in it Si228–F235 also breaks and F235–H236 doesn't change as named."], "run_times": ["r²SCAN relaxation in our DFT code (234 atoms): 97 s on 16 vCPUs (AMD EPYC).", "r²SCAN single point with a search for lower states in our DFT code, 6 runs (233 to 235 atoms): 191 to 579 s each on 16 vCPUs (AMD EPYC).", "sketches of the reaction's routes from a model of springs: 4 s on 2 vCPUs (AMD EPYC).", "searches for saddles and their ends with a learned potential, and not DFT (235 atoms): 105 s on one shared H100.", "r²SCAN single point in our DFT code, 4 runs (235 atoms): 115 to 131 s each on 16 vCPUs (AMD EPYC).", "r²SCAN relaxation of a reaction's end in our DFT code, 8 runs (233 to 235 atoms): 136 to 569 s each on 16 vCPUs (AMD EPYC, Intel Xeon).", "r²SCAN elastic band in our DFT code, 2 runs (235 atoms): 2,091 to 2,325 s each on 32 vCPUs (AMD EPYC).", "HSE06 relaxation in our DFT code (234 atoms): 419 s on 16 vCPUs (AMD EPYC).", "HSE06 single point with a search for lower states in our DFT code, 6 runs (233 to 235 atoms): 42 to 68 s each on one H200.", "HSE06 relaxation of a reaction's end in our DFT code, 4 runs (233 to 235 atoms): 19 to 31 s each on one H200.", "HSE06 elastic band in our DFT code (235 atoms): 414 s on one H200.", "HISS single point with a search for lower states in our DFT code, 3 runs (234 to 235 atoms): 60 to 90 s each on one H200.", "HISS single point with a search for lower states in our DFT code, 3 runs (233 to 235 atoms): 62 to 94 s each on one H100.", "RPBE single point with a search for lower states in our DFT code, 6 runs (233 to 235 atoms): 123 to 317 s each on 16 vCPUs (AMD EPYC).", "r²SCAN+rVV10 single point with a search for lower states in our DFT code, 6 runs (233 to 235 atoms): 193 to 577 s each on 16 vCPUs (AMD EPYC).", "LC-ωPBE single point with a search for lower states in our DFT code, 3 runs (235 atoms): 97 to 204 s each on one H100.", "LC-ωPBE single point with a search for lower states in our DFT code, 3 runs (233 to 234 atoms): 92 to 115 s each on one H200.", "r²SCAN displacements of hydrogen in our DFT code, 3 runs (235 atoms): 511 to 534 s each on 16 vCPUs (AMD EPYC)."]}